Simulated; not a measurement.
{"formula": "CrRh2Pt", "space_group": "P4/mmm", "property": "relaxed structure and formation energy", "method": {"name": "r²SCAN", "program": "dft", "known_error": "On magnetic metals in our tests, it missed measured formation enthalpies by 0.08 eV per atom and volumes by 2% on average. Its competing phases and elements may have used any of our builds. Put on one zero, their energies agreed within 0.13 meV per atom in nine of ten, but about one magnetic run in fifty ended in another state."}, "notes": ["A learned potential took the relaxation's first steps, and DFT finished it. No distortion of lower symmetry was looked for, except any that an order of spins or orbitals brings, so the crystal may be unstable against one.", "The values with spin–orbit coupling rest on a further run, with no atom moved and the spins started along c. All the others leave it out.", "The hull is built from a list of measured and predicted phases of these elements, in the same method. Most of those were relaxed by a learned potential and then loosely by DFT, which in a few left the potential's cell as it was.", "In our tests the cohesive energies of 22 transition metals missed by 0.4 eV per atom on average, and a compound carries its elements' errors in proportion.", "The states at the Fermi level are averaged over about 0.1 eV.", "The formation energy is relative to antiferromagnetic bcc Cr, fcc Rh and fcc Pt.", "Our list of phases has no other structure of this formula, so none was compared.", "r²SCAN puts the magnetic metals Cr, Fe and Co too low in energy beside many of their compounds, so one that has been made can seem unstable, most of all where that element is among its competing phases. In our tests, the formation energies of CoSb, Co₂P, Zr₂Co, HfCo₂, FeGe, FeSi and Cr₃Si lay about 0.1 to 0.2 eV per atom above measured ones, but those of Pt's alloys with Cr or Fe (CrPt₃, FePt, FePt₃ and Fe₃Pt) lay about as far below.", "r²SCAN can give a metal moments that are too large, or that the real one lacks, and can choose the wrong order."], "structure": {"cell": {"a": 3.829, "c": 3.818}, "sites": [["Cr", "1a", 0, 0, 0], ["Rh", "2e", 0, 0.5, 0.5], ["Pt", "1c", 0.5, 0.5, 0]], "relaxed_in": "r²SCAN", "before_relaxation": {"source": "a calculated one from the Alexandria database", "space_group": "P4/mmm", "cell": {"a": 3.842, "c": 3.826}, "sites": [["Cr", "1a", 0, 0, 0], ["Rh", "2e", 0, 0.5, 0.5], ["Pt", "1c", 0.5, 0.5, 0]]}}, "values": {"formation_energy_eV_per_atom": -0.237, "energy_above_hull_meV_per_atom": 1, "cohesive_energy_eV_per_atom": 5.25, "band_gap_eV": 0.0, "states_at_fermi_level_per_eV_per_atom": 1.0, "unenhanced_sommerfeld_coefficient_mJ_per_K2_per_mol_of_atoms": 2.37, "density_g_per_cm3": 13.44, "volume_Å3_per_atom": 13.99, "magnetic_order": "antiferromagnetic", "kind_of_order_is_decided_in_this_method": true, "net_moment_μB_per_formula_unit": 0.0, "formation_energy_with_spin_orbit_eV_per_atom": -0.237, "band_gap_with_spin_orbit_eV": 0.0, "states_at_fermi_level_with_spin_orbit_per_eV_per_atom": 0.99, "dimensions_of_bonding": 3, "is_polar": false, "nearest_neighbours_Å": {"Cr–Rh": 2.7, "Rh–Pt": 2.7}, "neighbours": {"Cr": "8 Rh at 2.70 Å and 4 Pt at 2.71 Å [cuboctahedron]", "Rh": "4 Cr at 2.70 Å, 4 Pt at 2.70 Å and 4 Rh at 2.71 Å [cuboctahedron]", "Pt": "8 Rh at 2.70 Å and 4 Cr at 2.71 Å [cuboctahedron]"}, "shortest_distances_of_other_pairs_Å": {"Cr–Cr": 3.82, "Pt–Pt": 3.82}, "lowest_mixture_of_other_formulas": [{"formula": "CrPt", "space_group": "P4/mmm", "share_of_atoms": 0.5, "formation_energy_eV_per_atom": -0.477, "structure_is_from": "the Materials Project"}, {"formula": "Rh", "share_of_atoms": 0.5}], "energy_above_that_mixture_meV_per_atom": 1}, "notes_on_the_results": {"notes": ["The relaxed crystal is itself among the listed phases, one from Alexandria."]}, "run_times": {"relaxation_and_ground_state": ["The learned potential PET-OMat, first guess at the structure, which DFT may not use (4 atoms): 8 s on 4 vCPUs (AMD EPYC).", "r²SCAN single point, 2 runs (4 atoms, spin-polarised): 4 s (150 k-points) and 16 s (588 k-points, light settings) on 4 vCPUs (AMD EPYC).", "r²SCAN relaxation (4 atoms, 686 k-points, spin-polarised, 5 steps): 15 s on 4 vCPUs (AMD EPYC).", "r²SCAN relaxation, 3 runs (spin-polarised): from 10 s (8 atoms, 7×7×7 k-mesh, 5 steps) to 20 s (4 atoms, 3,718 k-points, 4 steps) on 16 vCPUs (AMD EPYC), summing to 45 s.", "r²SCAN single point, 11 runs: from 5 s (4 atoms, 588 k-points, spin-polarised, light settings) to 23 s (8 atoms, 9×9×9 k-mesh, spin-polarised) on 4 vCPUs (AMD EPYC), summing to 2.0 min.", "r²SCAN single point with band energies (8 atoms, 9×9×9 k-mesh, bands at 163 k-points, spin-polarised): 15 s on 16 vCPUs (AMD EPYC).", "r²SCAN single point with density of states (8 atoms, 6×6×6 k-mesh, 12×12×12 k-mesh for the density of states, spin-polarised): 12 s on 16 vCPUs (AMD EPYC).", "r²SCAN+SOC single point with density of states (8 atoms, 6×6×6 k-mesh, 12×12×12 k-mesh for the density of states): 25 s on 16 vCPUs (AMD EPYC).", "Together these used 37 vCPU-minutes."]}}